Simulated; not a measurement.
{"formula": "BaMnSe3", "space_group": "P2_1/m", "property": "Bader charges", "method": {"name": "r²SCAN+rVV10, with Bader's analysis of the density", "program": "our DFT code", "known_error": "In our tests on over 100 crystals, our DFT code's and VASP's mean charges of an element differed by 0.01 e in the median, and by about 0.3 e at most, in perchlorates, where our DFT code's match a calculation with all the electrons."}, "notes": ["Sites are numbered by element in the order of the structure's list, and are given only where an element's atoms differ by 0.05 e or more.", "A Bader charge is not an oxidation state: in a salt it's usually smaller, and in an alloy it also counts how the atoms share the space.", "Our own script averages the atoms' charges, and gives any maximum of the density on a bond between two like atoms of a non-metal or metalloid to those atoms.", "Electrons between the atoms, as in an electride, count as an atom's unless the density has a maximum there.", "The remaining notes are on the crystal's structure and ground state.", "Without a U, r²SCAN+rVV10 can turn an insulating sulfide or selenide with moments into a metal, as r²SCAN did GaV₄S₈ in our tests, though most such metals had no gap in HSE06 either.", "r²SCAN+rVV10 can give a metal moments that are too large, or that the real one lacks, and can choose the wrong order."], "values": {"mean_charges_e": {"Ba": 1.48, "Mn": 1.05, "Se": -0.84}, "charges_of_unlike_sites_e": {"Se1": -1.01, "Se2": -0.76}, "mean_basin_volumes_Å3": {"Ba": 26.8, "Mn": 11.4, "Se": 30.3}}, "structure": {"cell": {"a": 5.998, "b": 6.618, "c": 6.511, "beta": 93.57}, "sites": [["Ba", "2e", 0.2239, 0.25, 0.3682], ["Mn", "2e", 0.5499, 0.25, 0.9159], ["Se", "2e", 0.7291, 0.25, 0.598], ["Se", "4f", 0.2489, 0.0038, 0.8787]], "relaxed_in": "r²SCAN+rVV10", "starting_structure": "a calculated one from the Alexandria database"}, "ground_state": {"method": "r²SCAN+rVV10", "program": "our DFT code", "energy_above_hull_meV_per_atom": 81, "magnetic_order": "ferromagnetic"}, "notes_on_the_results": {"notes": ["The remaining notes are on the crystal's structure and ground state.", "Another structure of this formula, one from Alexandria in space group C2/m, lies 55 meV per atom below the crystal."]}, "run_times": {"this_property": ["Our DFT code, r²SCAN+rVV10 single point with Bader charges (10 atoms, 400 k-points, spin-polarised): 2.2 min on 16 vCPUs (Intel Xeon)."]}}